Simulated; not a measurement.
{"formula": "K(O2)4", "space_group": "P1", "property": "electric field gradients and quadrupole couplings", "method": {"name": "r²SCAN+rVV10", "program": "dft", "known_error": "In our tests on 74 crystals, none a known magnet or with a U, 83 quadrupole couplings lay typically 10% from the measured ones, but small ones can be far off, and in four salts with nearly degenerate d orbitals Fe's Mössbauer splittings were mostly 1.6 to 3 times too large."}, "notes": ["The gradients are for atoms at rest. Vzz is the tensor's principal value of largest size. A coupling is the size of eQVzz/h, for the isotope's tabulated quadrupole moment Q (Stone, IAEA, INDC(NDS)-0833, 2021). A site's number counts its element's sites in the structure's order.", "The gradients are those of the magnetic state, whose order, uneven filling of the orbitals or slight distortion can give a site a gradient or an asymmetry that the structure's symmetry forbids. Where it makes a site's atoms differ, the largest is given. An NQR line leaves out the hyperfine field of that order, which would split it.", "The remaining notes are on the crystal's structure and ground state.", "A non-collinear magnetic order, of which none was calculated, may be lower.", "Where the moments lie on non-metals, the gap in r²SCAN+rVV10 can be far narrower than a hybrid functional's.", "r²SCAN+rVV10 can choose the wrong magnetic order, or give one to a crystal that really has none."], "caution": "The crystal's structure or ground state is in some doubt; see the notes after the results.", "values": {"sites": {"K": {"Vzz_1e21_V_per_m2": 1.64, "asymmetry": 0.75, "Vzz_axis": "at 71° to its shortest bond (to O)", "isotope": "39K", "quadrupole_coupling_size_MHz": 2.39, "highest_NQR_line_MHz": 1.3}, "O1": {"Vzz_1e21_V_per_m2": 14.5, "asymmetry": 0.04, "isotope": "17O", "quadrupole_coupling_size_MHz": 8.96, "highest_NQR_line_MHz": 2.69}, "O2": {"Vzz_1e21_V_per_m2": 14.7, "asymmetry": 0.04, "isotope": "17O", "quadrupole_coupling_size_MHz": 9.11, "highest_NQR_line_MHz": 2.73}, "O3": {"Vzz_1e21_V_per_m2": 17.5, "asymmetry": 0.56, "isotope": "17O", "quadrupole_coupling_size_MHz": 10.8, "highest_NQR_line_MHz": 3.07}, "O4": {"Vzz_1e21_V_per_m2": 17.1, "asymmetry": 0.59, "isotope": "17O", "quadrupole_coupling_size_MHz": 10.6, "highest_NQR_line_MHz": 3.0}, "O5": {"Vzz_1e21_V_per_m2": 17.4, "asymmetry": 0.6, "isotope": "17O", "quadrupole_coupling_size_MHz": 10.8, "highest_NQR_line_MHz": 3.04}, "O6": {"Vzz_1e21_V_per_m2": 17.6, "asymmetry": 0.62, "isotope": "17O", "quadrupole_coupling_size_MHz": 10.9, "highest_NQR_line_MHz": 3.07}, "O7": {"Vzz_1e21_V_per_m2": 16.9, "asymmetry": 0.47, "isotope": "17O", "quadrupole_coupling_size_MHz": 10.5, "highest_NQR_line_MHz": 3.02}, "O8": {"Vzz_1e21_V_per_m2": 16.7, "asymmetry": 0.46, "isotope": "17O", "quadrupole_coupling_size_MHz": 10.4, "highest_NQR_line_MHz": 2.99}}}, "structure": {"cell": {"a": 5.247, "b": 5.478, "c": 5.48, "alpha": 90.36, "beta": 105.13, "gamma": 113.7}, "sites": [["K", "1a", 0, 0, 0], ["O", "1a", 0.0076, 0.5756, 0.2992], ["O", "1a", 0.1746, 0.4848, 0.4103], ["O", "1a", 0.2762, 0.0077, 0.6249], ["O", "1a", 0.4386, 0.9079, 0.7439], ["O", "1a", 0.5594, 0.1016, 0.2644], ["O", "1a", 0.7264, 0.005, 0.3822], ["O", "1a", 0.7428, 0.5084, 0.6662], ["O", "1a", 0.9191, 0.428, 0.7923]], "relaxed_in": "r²SCAN+rVV10", "starting_structure": "a guess, made by putting other elements into another crystal's structure, and relaxing or resizing it with learned potentials"}, "ground_state": {"method": "r²SCAN+rVV10", "program": "dft", "energy_above_hull_meV_per_atom": 17, "magnetic_order": "ferrimagnetic", "kind_of_order_is_decided_in_this_method": false}, "notes_on_the_results": {"notes": ["The remaining notes are on the crystal's structure and ground state.", "The crystal's relaxation began in space group C2/m with 9 atoms in the primitive cell, and didn't keep that symmetry.", "Started from a learned potential's guess instead, DFT relaxes the crystal into another form, with space group Cmmm and 14.21 Å³ per atom, which is 14 meV per atom lower, and which the energy above the hull doesn't count."]}, "run_times": {"this_property": ["r²SCAN+rVV10 single point with electric field gradients (9 atoms, 324 k-points, spin-polarised): 42 s on 16 vCPUs (Intel Xeon)."]}}